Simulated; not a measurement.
{"conductor": "TiSi2 (C54)", "space_group": "Fddd", "boundary": "(201) twin boundary", "disorientation_deg": 31, "series": ["The resistance of grain boundaries in TiSi2 (C54): twins by 180° about the boundary's normal", "The resistance of the (201) twin boundary in C54 conductors"], "method": "Landauer transmission at zero bias between two semi-infinite perfect crystals, from plane-wave PAW DFT in our DFT code, in r²SCAN, PBEsol and LAK (the meta-GGA of Lebeda, Aschebrock and Kümmel), all on one structure. The junction's potential comes from a slab of 252 atoms, with about 15 Å or more of each crystal, k-points that span 38 Å or more, a Gaussian smearing of 0.1 eV and no search for lower electronic states. The program then solved that slab again with Fermi–Dirac occupations at 300 K, on k-points that it chose for an error of 1% in the resistance (102 inequivalent ones in r²SCAN, where the table of runs counts the first run's). Each crystal's potential comes from a bulk run of its own. The plane waves fade out smoothly around 360 eV in r²SCAN, 330 eV in PBEsol and 570 eV in LAK. The conductance per area, G, is averaged over the electrons' energies at 300 K, with the atoms at rest, and is summed over 393 inequivalent k-points in r²SCAN, which the program refined. With G₁ and G₂ the perfect crystals' ballistic conductances, the specific resistance is 1/G − (1/G₁ + 1/G₂)/2, a formula that takes the arriving electrons' directions to be randomised. 1 fΩ m² is 10⁻¹⁵ Ω m².", "structure_found_by": "The clean boundary is flat, ordered and at 0 K. 1,962 trials on interatomic potentials, ranked by the learned potential PET-MAD, proposed its forms, at the crystal's own composition. r²SCAN relaxed the best in a periodic bicrystal, whose boundaries are about 13 Å apart, and this is the lowest that ended soundly, or the simplest that ties with it. It was then set between two perfect crystals at r²SCAN's lattice, which were held at the offset of that bicrystal's grains, and r²SCAN relaxed the 19 Å between them again, in a slab with about 7 Å or more of each.", "tests": "On 15 ordered grain boundaries in 11 conductors, 25 Å of each crystal in the slab changed the resistance by at most 0.5%. Relaxing a region about 10 Å thicker around each of those boundaries changed its resistance by at most 2%. As a second code, SIESTA with TBtrans repeated 200 of our smaller ordered boundaries in PBEsol, on the same structures and by the same formula. Of those, 95 had a guest, and 183 were drawn at random. It gave no result on 2 more. Our DFT code's whole resistance differed from SIESTA's by a median 1.3%, and by at most 20%.", "lab_check": "We found no usable measurement of the resistance of a boundary or fault in such a compound. On elemental metals' clean boundaries this method missed its lab check, as in earlier studies, since real polycrystals resisted up to several times as much.", "results": {"r²SCAN": {"specific_resistance_fOhm_m2": 2.29, "conductance_per_fOhm_m2": 0.2632, "perfect_crystal's_ballistic_conductance_per_fOhm_m2": 0.661, "percent_of_channels_reflected": 60.2, "program's_estimate_of_the_k_sum's_error_in_the_conductance_percent": 0.7}, "PBEsol": {"specific_resistance_fOhm_m2": 2.31, "conductance_per_fOhm_m2": 0.2618, "perfect_crystal's_ballistic_conductance_per_fOhm_m2": 0.661, "percent_of_channels_reflected": 60.4, "program's_estimate_of_the_k_sum's_error_in_the_conductance_percent": 0.7}, "LAK": {"specific_resistance_fOhm_m2": 2.26, "conductance_per_fOhm_m2": 0.2659, "perfect_crystal's_ballistic_conductance_per_fOhm_m2": 0.665, "percent_of_channels_reflected": 60.0, "program's_estimate_of_the_k_sum's_error_in_the_conductance_percent": 0.7}}, "range_across_methods_as_percent_of_their_mean": 2.2, "resistivity_that_one_such_boundary_across_a_line_every_10_nm_would_add_uOhm_cm": {"r²SCAN": 22.9, "PBEsol": 23.1, "LAK": 22.6}, "copper_calculated_likewise": {"boundary": "Σ5 (210)[001] symmetric tilt boundary", "specific_resistance_fOhm_m2": {"r²SCAN": 0.142, "PBEsol": 0.14, "LAK": 0.146}, "this_boundary's_over_that": {"r²SCAN": 16, "PBEsol": 16, "LAK": 15}}, "the_boundary": {"about": "In r²SCAN, for the clean boundary in the periodic bicrystal. A bond joins unlike atoms within 3.47 Å. An atom is disturbed if its neighbours lie, as a root mean square, over a tenth of the shortest bond from their places in either grain.", "lattice_constants_A": [4.779, 8.228, 8.521], "energy_J_m2": 1.374, "excess_volume_A3_per_A2": 0.17, "repeat's_area_A2": 72.8, "the_boundary's_plane_is": "a glide plane", "disturbed_atoms_per_nm2": 33.0, "net_bonds_missing_per_nm2": 11.0, "shortest_distances_A": {"bicrystal": {"Si–Si": 2.34, "Si–Ti": 2.4, "Ti–Ti": 2.88}, "bulk": {"Si–Si": 2.52, "Si–Ti": 2.55, "Ti–Ti": 3.19}}}, "its_electrons": {"method": "r²SCAN", "percent_reflected_at_0.15_eV_below_the_Fermi_level_at_it_and_0.15_eV_above": [61, 60, 58], "least_and_most_Bader_charge_e": {"between_the_crystals": {"Ti": [1.15, 1.3], "Si": [-0.86, -0.56]}, "in_the_lower_crystal": {"Ti": 1.25, "Si": -0.62}}}, "structure": {"repeat_in_the_plane_A": [[8.228, 0.0, 0.0], [4.114, 8.8502, 0.0]], "lower_crystal": {"fills_the_heights_below_A": 3.534, "vectors_A": [[-8.228, 0.0, 0.0], [4.114, -8.8502, 0.0], [-4.114, 4.1025, 1.1504]], "atoms_A": [["Ti", 14.399, 5.128, 7.848], ["Ti", 12.342, 3.399, 6.123], ["Si", 8.948, 1.671, 4.397], ["Si", 11.622, 1.671, 4.397], ["Si", 9.565, 3.399, 6.123], ["Si", 15.119, 3.399, 6.123]]}, "atoms_between_A": [["Ti", 8.227, 4.044, 3.817], ["Si", 5.451, 4.042, 3.813], ["Si", 2.772, 4.052, 3.822], ["Ti", 6.164, 1.668, 4.391], ["Si", 8.938, 1.668, 4.391], ["Si", 3.392, 1.675, 4.392], ["Ti", 4.112, 8.145, 4.979], ["Si", 9.571, 8.14, 4.967], ["Si", 6.892, 8.151, 4.97], ["Ti", 10.297, 5.779, 5.561], ["Si", 4.84, 5.771, 5.537], ["Si", 7.517, 5.778, 5.543], ["Ti", 4.108, 3.408, 6.119], ["Si", 9.564, 3.403, 6.108], ["Si", 6.885, 3.408, 6.101], ["Si", 4.821, 1.02, 6.667], ["Ti", 2.044, 1.03, 6.695], ["Si", 7.486, 1.043, 6.679], ["Si", 5.448, 7.481, 7.253], ["Ti", 8.239, 7.489, 7.287], ["Si", 11.018, 7.514, 7.286], ["Ti", 6.187, 5.124, 7.843], ["Si", 8.968, 5.12, 7.842], ["Si", 3.421, 5.149, 7.864], ["Si", 5.435, 2.761, 8.374], ["Ti", 8.237, 2.771, 8.396], ["Si", 2.798, 2.784, 8.415], ["Si", 0.697, 0.349, 8.93], ["Si", 3.322, 0.396, 8.946], ["Ti", 6.119, 0.373, 8.995], ["Si", 6.869, 6.83, 9.569], ["Si", 9.625, 6.824, 9.612], ["Ti", 4.114, 6.838, 9.684], ["Si", 7.577, 4.545, 10.124], ["Si", 4.882, 4.464, 10.15], ["Ti", 2.127, 4.504, 10.256], ["Si", 6.847, 2.241, 10.543], ["Si", 1.475, 2.065, 10.663], ["Ti", 4.138, 2.075, 10.715], ["Si", 7.481, 0.023, 11.095], ["Si", 8.712, 8.506, 11.115], ["Ti", 6.094, 8.543, 11.164], ["Si", 5.495, 6.116, 11.986], ["Ti", 8.228, 6.158, 12.093], ["Si", 8.8, 3.609, 12.2], ["Si", 10.941, 6.019, 12.357], ["Ti", 6.196, 3.662, 12.417], ["Si", 3.619, 3.77, 12.469], ["Si", 9.79, 8.195, 13.172], ["Ti", 4.139, 8.087, 13.224], ["Si", 4.77, 1.594, 13.284], ["Si", 6.743, 8.034, 13.44], ["Ti", 2.057, 1.733, 13.548], ["Si", 7.552, 1.691, 13.655], ["Ti", 8.151, 4.118, 14.477], ["Si", 2.541, 4.081, 14.526], ["Si", 5.424, 4.448, 14.545], ["Ti", 10.309, 6.5, 14.926], ["Si", 7.646, 6.49, 14.978], ["Si", 4.79, 6.666, 15.097], ["Ti", 4.184, 0.079, 15.385], ["Si", 6.939, 0.039, 15.491], ["Si", 1.406, 0.12, 15.517], ["Ti", 6.171, 2.413, 15.957], ["Si", 3.454, 2.399, 16.029], ["Si", 8.926, 2.404, 16.071], ["Ti", 4.062, 4.798, 16.645], ["Si", 9.493, 4.821, 16.694], ["Si", 6.868, 4.774, 16.711], ["Si", 8.969, 7.209, 17.225], ["Ti", 6.18, 7.196, 17.245], ["Si", 3.378, 7.186, 17.267], ["Si", 5.478, 0.724, 17.777], ["Si", 2.797, 0.695, 17.799], ["Ti", 8.244, 0.699, 17.798], ["Si", 4.847, 3.089, 18.354], ["Ti", 2.068, 3.064, 18.353], ["Si", 7.505, 3.056, 18.388], ["Si", 5.429, 5.468, 18.962], ["Ti", 8.215, 5.455, 18.946], ["Si", 2.764, 5.445, 18.974], ["Ti", 10.279, 7.833, 19.522], ["Si", 7.507, 7.828, 19.532], ["Si", 4.828, 7.833, 19.54], ["Ti", 4.126, 1.354, 20.08], ["Si", 6.897, 1.346, 20.104], ["Si", 1.346, 1.353, 20.098], ["Ti", 6.169, 3.72, 20.662], ["Si", 3.4, 3.715, 20.674], ["Si", 8.949, 3.726, 20.67], ["Ti", 4.107, 6.093, 21.249], ["Si", 6.881, 6.093, 21.25], ["Si", 9.563, 6.1, 21.248], ["Ti", 6.17, 8.469, 21.824], ["Si", 11.622, 8.467, 21.828], ["Si", 8.943, 8.477, 21.818]], "upper_crystal": {"fills_the_heights_above_A": 22.106, "vectors_A": [[8.228, 0.0, 0.0], [-4.114, 8.8502, 0.0], [4.114, -4.1025, 1.1504]], "atoms_A": [["Ti", -2.057, 3.722, 20.668], ["Ti", 0.0, 5.451, 18.943], ["Si", 3.394, 7.179, 17.217], ["Si", 0.72, 7.179, 17.217], ["Si", 2.777, 5.451, 18.943], ["Si", -2.777, 5.451, 18.943]]}}, "run_times": ["r²SCAN relaxation between two leads, in our DFT code (168 atoms): 12 s on one H200.", "r²SCAN transmission in our DFT code (252 atoms): 334 s on one H200.", "PBEsol transmission in our DFT code (252 atoms): 270 s on one H200.", "LAK transmission in our DFT code (252 atoms): 628 s on one H200."]}